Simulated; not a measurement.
{"formula": "Ta3Nb2Al", "space_group": "Cmmm", "property": "electric field gradients and quadrupole couplings", "method": {"name": "r²SCAN", "program": "dft", "known_error": "In our tests on 74 crystals, 83 quadrupole couplings of various elements lay typically 10% from the measured ones, and within 25% four times in five, though small ones can be far off."}, "notes": ["The gradients are for atoms at rest. Vzz is the tensor's principal value of largest size. A coupling is the size of eQVzz/h, for the isotope's tabulated quadrupole moment Q (Stone, IAEA, INDC(NDS)-0833, 2021). A site's number counts its element's sites in the structure's order.", "Spin–orbit coupling is left out, which can move the gradients at and beside Ta. In our tests it moved some heavy elements' by next to nothing, and Bi's in Bi₂Se₃ by over half."], "caution": "Some of these results are doubtful; see the notes after them.", "values": {"sites": {"Ta1": {"Vzz_1e21_V_per_m2": 12.8, "asymmetry": 0.71, "isotope": "181Ta", "quadrupole_coupling_size_MHz": 981, "highest_NQR_line_MHz": 199}, "Ta2": {"Vzz_1e21_V_per_m2": -8.6, "asymmetry": 0.22, "isotope": "181Ta", "quadrupole_coupling_size_MHz": 659, "highest_NQR_line_MHz": 141}, "Nb": {"Vzz_1e21_V_per_m2": -3.37, "asymmetry": 0.44, "isotope": "93Nb", "quadrupole_coupling_size_MHz": 26.0, "highest_NQR_line_MHz": 4.27}, "Al": {"Vzz_1e21_V_per_m2": 0.76, "asymmetry": 0.86, "Vzz_axis": "along c", "isotope": "27Al", "quadrupole_coupling_size_MHz": 2.69, "highest_NQR_line_MHz": 0.728}}}, "structure": {"cell": {"a": 4.51, "b": 13.579, "c": 3.453}, "sites": [["Ta", "2a", 0, 0, 0], ["Ta", "4i", 0, 0.3292, 0], ["Nb", "4j", 0, 0.1598, 0.5], ["Al", "2c", 0.5, 0, 0.5]], "relaxed_in": "r²SCAN", "starting_structure": "a calculated one from the Alexandria database"}, "ground_state": {"method": "r²SCAN", "program": "dft", "energy_above_hull_meV_per_atom": 70, "magnetic_order": "none"}, "notes_on_the_results": {"notes": ["By Löwdin's projections, Al's p orbital along the axis of Vzz holds 0.80 electrons, and the two across it 0.88 each on average. These counts move charge from anions to cations, so they compare only between sites with like neighbours, and to about 0.03 electron. In our tests an imbalance of under 0.2 electron followed the gradient poorly.", "At Ta1, Ta2 and Nb, a coarser mesh of k-points may change the gradient by up to a quarter, or by 0.04 × 10²¹ V/m² where it is small.", "Where the asymmetry is near 1, Vzz's sign and axis say little."]}, "run_times": {"this_property": ["r²SCAN single point with electric field gradients (6 atoms, 3,900 k-points): 16 s on 16 vCPUs (AMD EPYC).", "r²SCAN single point with electric field gradients (6 atoms, 1,728 k-points): 20 s on 4 vCPUs (AMD EPYC).", "r²SCAN single point (6 atoms, 864 k-points): 22 s on 4 vCPUs (AMD EPYC).", "Together these used 7.1 vCPU-minutes."]}}